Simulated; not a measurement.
{"formula": "Sr8MnFe7O24", "space_group": "Pm-3m", "property": "band gap", "method": {"name": "HSE06, without phonons or spin–orbit coupling", "program": "dft", "known_error": "In our tests HSE06 and r²SCAN disagreed on which magnets are half-metals, as on Co₂MnSi and Co₂FeSi, and we have no test of one spin's gap against measurement."}, "notes": ["HSE06 exaggerates a metal's splitting of the spins, and can make a half-metal of one that really has no such gap, or no moments.", "The calculation keeps the crystal's symmetry, so it could miss a gap that needs orbitals or charges to order, or atoms to pair.", "The remaining notes are on the crystal's structure and ground state.", "r²SCAN+U can choose the wrong magnetic order, or give one to a crystal that really has none."], "caution": "The crystal's structure or ground state is in some doubt; see the notes after the results.", "structure": {"cell": {"a": 7.692}, "sites": [["Sr", "8g", 0.2493, 0.2493, 0.2493], ["Mn", "1a", 0, 0, 0], ["Fe", "1b", 0.5, 0.5, 0.5], ["Fe", "3c", 0, 0.5, 0.5], ["Fe", "3d", 0.5, 0, 0], ["O", "6e", 0.2491, 0, 0], ["O", "6f", 0.2492, 0.5, 0.5], ["O", "12h", 0.2527, 0.5, 0]], "relaxed_in": "r²SCAN+U (U = 1.7 eV on Mn and 2.5 eV on Fe)", "starting_structure": "a calculated one from the Materials Project"}, "values": {"band_gap_eV": 0.0, "gap_of_one_spin_eV": 1.76, "sizes_of_the_largest_moments_within_atomic_spheres_μB": {"Fe": 3.63, "Mn": 2.87}}, "ground_state": {"method": "r²SCAN+U", "program": "dft", "energy_above_hull_meV_per_atom": 5, "band_gap_eV": 0.0, "magnetic_order": "ferromagnetic"}, "notes_on_the_results": {"notes": ["It is a half-metal in HSE06: the minority spin has a gap of 1.76 eV, with the Fermi level about 0.6 eV above the gap's lower edge.", "In r²SCAN+U it isn't a half-metal.", "The remaining notes are on the crystal's structure and ground state.", "The Fe ions lie on a symmetry axis and, by a rough count from the net moment, may have their d level partly filled, and no run started from a Jahn–Teller distortion that alternates from ion to ion. So r²SCAN+U could have missed a gap that needs such a distortion, or an order of the orbitals or charges.", "The crystal comes out as a metal with its U, which suits insulators: a U favours moments, and an order of charges or orbitals that would open a gap can be missed."]}, "run_times": {"this_property": ["HSE06 single point with band energies, 2 runs (40 atoms, 32 k-points, bands at 2 k-points, spin-polarised): 93 s to 1.7 min each on 32 vCPUs (Intel Xeon).", "PBEsol+U single point, 6 runs (40 atoms, 2×2×2 k-mesh, spin-polarised): 22 to 56 s each on 4 vCPUs (Intel Xeon), summing to 4.2 min.", "PBEsol+U search for the lowest filling of the orbitals (40 atoms, 2×2×2 k-mesh, spin-polarised, light settings): 4.3 min on 16 vCPUs (Intel Xeon).", "Together these used 3.2 vCPU-hours."]}}